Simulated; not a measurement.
{"property": "segregation of a dopant, solute or vacancy to a planar fault", "host": "Au", "host_structure": "fcc", "fault": "intrinsic stacking fault on (1 1 1)", "guest": "Ni on a site of Au", "series": ["Guests on sites of Au at the intrinsic stacking fault on (1 1 1) in fcc Au"], "definition": "A segregation energy is that of the cell with the guest at a site, less that with it at the reference, 13.1 Å from the fault's middle. A negative one means that the fault binds the guest.", "method": "r²SCAN, with plane waves and PAW, in a fixed periodic cell of 132 sites, in which the faults lie 26 Å apart and the guest 10.1 Å from its images. The learned potential PET-MAD, which knows no charge, relaxed 15 starts, with the guest or its neighbours pushed off each site. r²SCAN relaxed every atom, from each ideal site, keeping each start's symmetry. The plane waves faded out smoothly about a cutoff of 480 eV, with Gaussian smearing of 0.2 eV, and energies are taken to zero width. It was relaxed on 4×4×1 k-points, and its energy is on 6×6×2. The DFT code's search for lower electronic states ran on each final structure, on the coarser mesh, and included magnetic ones. PBEsol and RPBE repeated the main sites as single points on r²SCAN's structures, at 360 and 360 eV. The structures were scaled by 0.990 for PBEsol and 1.018 for RPBE, which brings the pure host to that functional's own volume. There is no spin–orbit coupling, and no vibration or temperature. Neighbours are listed out to 3.56 Å, or to 1.22 times the nearest one's distance if that is more.", "known_errors": "No segregation energy has been checked directly. The changes that they imply in an intrinsic fault's energy missed their check against four measured alloys of Cu and Ag, with 5 to 10% of solute: all fell, as measured, but the median error was 75% (8 mJ/m²), and the three of Cu fell too far. Wider or longer cells, or denser k-meshes, moved the energies of ten substitutional solutes in nonmagnetic elemental metals by 0.005 eV (5%) on average, and at most by 0.02. Larger cells weren't tried in compounds. A search with three times the starts and no symmetry changed one of 13 cases drawn at random, none of them an interstitial, by over 0.01 eV. That was Ni in TiN, by 0.06, which can leave its site in several directions. A metal's expansion is an estimate, corrected by the finer mesh's stress and a guessed stiffness, and can differ by 0.05 Å from its relaxed structure's.", "doubts": ["Some of these results are doubtful; see the notes after them."], "segregation_energy_on_the_site_nearest_the_fault's_middle_eV": {"r2SCAN": 0.073, "PBEsol": 0.078, "RPBE": 0.063}, "agreement": "The methods agree on the sign. They span 0.015, or 21% of their mean size.", "lowest_site_near_the_fault": {"height_ang": -5.98, "segregation_energy_eV": {"r2SCAN": 0.005, "PBEsol": 0.005, "RPBE": 0.004}}, "sites": [{"height_ang": -1.2, "segregation_energy_eV": {"r2SCAN": 0.073, "PBEsol": 0.078, "RPBE": 0.063}, "r2SCAN": {"without_the_guest": {"stacking": "hexagonal", "neighbours_ang": "6 Au at 2.916, 3 Au at 2.925, 3 Au at 2.935", "bader_charge_e": 0.0}, "neighbours_ang": "9 Au at 2.855, 3 Au at 2.876", "move_off_the_site_ang": 0.0, "bader_charge_e": 0.46, "moment_muB": 0.82, "segregation_on_the_coarser_mesh_eV": 0.054}}, {"height_ang": -3.59, "segregation_energy_eV": {"r2SCAN": 0.029, "PBEsol": 0.033, "RPBE": 0.024}, "r2SCAN": {"without_the_guest": {"stacking": "cubic", "neighbours_ang": "9 Au at 2.916, 3 Au at 2.925", "bader_charge_e": 0.0}, "neighbours_ang": "3 Au at 2.838, 9 Au at 2.856", "move_off_the_site_ang": 0.01, "bader_charge_e": 0.4, "moment_muB": 0.41, "segregation_on_the_coarser_mesh_eV": 0.023}}, {"height_ang": -5.98, "segregation_energy_eV": {"r2SCAN": 0.005, "PBEsol": 0.005, "RPBE": 0.004}, "r2SCAN": {"without_the_guest": {"stacking": "cubic", "neighbours_ang": "12 Au at 2.917", "bader_charge_e": 0.0}, "neighbours_ang": "6 Au at 2.843, 6 Au at 2.856", "move_off_the_site_ang": 0.0, "bader_charge_e": 0.4, "moment_muB": 0.37, "segregation_on_the_coarser_mesh_eV": 0.005}}, {"height_ang": -10.74, "segregation_energy_eV": {"r2SCAN": 0.0}, "r2SCAN": {"without_the_guest": {"stacking": "cubic", "neighbours_ang": "12 Au at 2.916", "bader_charge_e": 0.0}, "neighbours_ang": "6 Au at 2.843, 6 Au at 2.856", "move_off_the_site_ang": 0.0, "bader_charge_e": 0.39, "moment_muB": 0.36, "segregation_on_the_coarser_mesh_eV": 0.0}}, {"height_ang": -13.12, "role": "the reference", "stands_at_eV": 0.0, "r2SCAN": {"without_the_guest": {"stacking": "cubic", "neighbours_ang": "12 Au at 2.916", "bader_charge_e": 0.0}, "neighbours_ang": "6 Au at 2.843, 6 Au at 2.856", "move_off_the_site_ang": 0.0, "bader_charge_e": 0.39, "moment_muB": 0.36}}], "change_in_the_fault's_energy_for_each_percent_of_those_sites_mJ_per_m2": {"about": "It's an estimate for dilute guests spread at random, with no segregation. One part sums the energies on the 6 atomic planes of Au nearest the fault, and is uncertain by about 0.7, from the reference alone. The other is from the fault's own stress, as each per cent changes the lattice by −0.121%, taken as alike along all axes.", "r2SCAN": 2.7, "its_parts": {"from_the_sites": 4.7, "from_the_lattice": -1.9}}, "relaxation_volume_at_the_reference_from_the_cell's_pressure_r2SCAN_ang3": -6.4, "clean_fault_r2SCAN": {"energy_mJ_per_m2": 30.8, "expansion_along_the_normal_ang": 0.04, "volume_for_each_site_ang3": 17.57}, "perfect_crystal_r2SCAN": {"space_group": "Fm-3m (225)", "unstrained_cell_to_which_the_indices_refer": {"a_ang": 4.124, "b_ang": 4.124, "c_ang": 4.124, "alpha": 90.0, "beta": 90.0, "gamma": 90.0}, "bulk_modulus_at_fixed_shape_and_sites_GPa": 154}, "structures_r2SCAN": {"about": "The atoms are those nearest the guest, in Å from it, with z along the fault's normal.", "cell_ang": [[8.749, -5.051, 0.0], [0.0, 10.103, 0.0], [0.0, 0.0, 26.241]], "at_a_height_of_-1.2_ang": ["Ni 0.000 0.000 0.000", "Au 1.420 2.476 0.005", "Au 2.854 -0.008 0.005", "Au -1.434 -2.468 0.005", "Au 1.434 -2.468 0.005", "Au -2.854 -0.008 0.005", "Au -1.420 2.476 0.005", "Au 1.429 0.825 -2.333", "Au 0.000 -1.650 -2.333", "Au -1.429 0.825 -2.333", "Au 1.429 0.825 2.356", "Au 0.000 -1.650 2.356", "Au -1.429 0.825 2.356", "Au -2.930 -1.692 -2.382", "Au 2.930 -1.692 -2.382", "Au 0.000 3.383 -2.382", "Au -2.930 -1.692 2.408", "Au 2.930 -1.692 2.408", "Au 0.000 3.384 2.408", "Au 0.000 0.000 4.778", "Au -1.456 -0.841 -4.743", "Au 0.000 1.681 -4.743", "Au 1.456 -0.841 -4.743", "Au 2.904 3.362 -2.374", "Au 4.364 0.834 -2.374", "Au -1.459 -4.196 -2.374", "Au 1.459 -4.196 -2.374", "Au -4.364 0.834 -2.374", "Au -2.904 3.362 -2.374", "Au 4.367 2.521 0.005"], "at_the_reference": ["Ni 0.000 0.000 0.000", "Au 1.425 0.823 -2.319", "Au -1.425 -0.823 2.319", "Au 1.425 -0.823 2.319", "Au 0.000 -1.645 -2.319", "Au 0.000 1.645 2.319", "Au -1.425 0.823 -2.319", "Au 1.428 2.473 0.000", "Au 2.856 0.000 0.000", "Au -1.428 -2.473 0.000", "Au 1.428 -2.473 0.000", "Au -2.856 0.000 0.000", "Au -1.428 2.473 0.000", "Au 2.932 1.693 2.379", "Au -2.932 -1.693 -2.379", "Au 0.000 -3.385 2.379", "Au 2.932 -1.693 -2.379", "Au -2.932 1.693 2.379", "Au 0.000 3.385 -2.379", "Au 1.456 0.841 4.735", "Au -1.456 -0.841 -4.735", "Au 0.000 -1.681 4.735", "Au 1.456 -0.841 -4.735", "Au -1.456 0.841 4.735", "Au 0.000 1.681 -4.735", "Au -4.362 -0.833 2.364", "Au 2.902 3.361 -2.364", "Au -2.902 -3.361 2.364", "Au 4.362 0.833 -2.364", "Au -1.460 -4.194 -2.364"]}, "notes_on_the_results": {"doubts": ["In PBEsol the largest moments at the main sites are 0, 0, 0 and 0 μB, unlike r²SCAN's, so its energies are of another magnetic state.", "In RPBE the largest moments at the main sites are 0, 0, 0 and 0 μB, unlike r²SCAN's, so its energies are of another magnetic state."]}, "run_times": ["r²SCAN relaxation of the perfect crystal, in the DFT code (1 atoms): 12 s on 8 vCPUs (AMD EPYC).", "r²SCAN relaxation of a fault, with single points of it and of the perfect crystal, in the DFT code (11 atoms): 203 s on 16 vCPUs (AMD EPYC).", "a search of a guest's sites and forms on the learned potential PET-MAD (132 atoms): 34 s on 16 vCPUs (Intel Xeon).", "r²SCAN runs of the wide cell without a guest, in the DFT code, 2 runs (132 atoms): 105 to 225 s each on 16 vCPUs (AMD EPYC, AMD EPYC 9755).", "r²SCAN relaxation and single point of a guest at one site, in the DFT code (132 atoms): 176 s on one H100.", "r²SCAN relaxation and single point of a guest at one site, in the DFT code, 4 runs (132 atoms): 5,113 to 8,621 s each on 16 vCPUs (Intel Xeon, Intel Xeon 6975P-C).", "PBEsol search for the perfect crystal's volume, in the DFT code (1 atoms): 5 s on 8 vCPUs (AMD EPYC).", "PBEsol single points on r²SCAN's structures, in the DFT code, 4 runs (132 atoms): 401 to 733 s each on 16 vCPUs (AMD EPYC 9755, Intel Xeon 6975P-C).", "RPBE search for the perfect crystal's volume, in the DFT code (1 atoms): 5 s on 8 vCPUs (AMD EPYC).", "RPBE single points on r²SCAN's structures, in the DFT code, 4 runs (132 atoms): 457 to 1,126 s each on 16 vCPUs (AMD EPYC 9755, Intel Xeon 6975P-C, Intel Xeon Platinum 8488C)."]}